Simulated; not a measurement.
{"formula": "Na3Li(SO4)2·6H2O", "space_group": "R3c", "property": "relaxed structure and ground state", "method": {"name": "revPBE+D3", "program": "dft", "in_general": "The crystal is relaxed with density functional theory in a plane-wave PAW code, using revPBE+D3, with spin. That is revPBE, a GGA functional, with the D3(BJ) correction for dispersion forces. DFT starts from a learned potential's guess (PET-MAD or PET-OMat) where that lies near the starting structure, and from the starting structure too where the guess goes far. A few collinear magnetic orders are tried wherever a moment survives, and the relaxation keeps the starting symmetry unless such an order lowers it. All this is at 0 K, for perfectly ordered crystals, without zero-point energy, spin–orbit coupling or a Hubbard U."}, "structure": {"cell": {"a": 8.439, "c": 30.243}, "sites": [["Na", "18b", 0.0273, 0.2632, 0], ["Li", "6a", 0, 0, 0.2601], ["H", "18b", 0.0012, 0.3238, 0.8751], ["H", "18b", 0.0352, 0.4351, 0.4581], ["H", "18b", 0.101, 0.3388, 0.4245], ["H", "18b", 0.1481, 0.4568, 0.2398], ["S", "6a", 0, 0, 0.1481], ["S", "6a", 0, 0, 0.3988], ["O", "6a", 0, 0, 0.1967], ["O", "6a", 0, 0, 0.4482], ["O", "18b", 0.0653, 0.1906, 0.3817], ["O", "18b", 0.1192, 0.4267, 0.2082], ["O", "18b", 0.1437, 0.4278, 0.4492], ["O", "18b", 0.1861, 0.4848, 0.2972]], "relaxed_in": "revPBE+D3", "starting_structure": "a calculated one from the Open Quantum Materials Database", "before_relaxation": {"space_group": "R3c", "cell": {"a": 8.251, "c": 29.656}, "sites": [["Na", "18b", 0.03, 0.2608, 0], ["Li", "6a", 0, 0, 0.2619], ["H", "18b", 0.0055, 0.3261, 0.8746], ["H", "18b", 0.0327, 0.4371, 0.4593], ["H", "18b", 0.0995, 0.3383, 0.4242], ["H", "18b", 0.1503, 0.4543, 0.2407], ["S", "6a", 0, 0, 0.1489], ["S", "6a", 0, 0, 0.3978], ["O", "6a", 0, 0, 0.198], ["O", "6a", 0, 0, 0.4479], ["O", "18b", 0.0655, 0.1936, 0.3806], ["O", "18b", 0.121, 0.4247, 0.2082], ["O", "18b", 0.1422, 0.4257, 0.4503], ["O", "18b", 0.1828, 0.4827, 0.2978]]}}, "values": {"volume_Å3_per_atom": 9.71, "density_g_per_cm3": 2.01, "formation_energy_eV_per_atom": -1.368, "band_gap_eV": 5.51, "least_direct_gap_eV": 5.51, "magnetic_order": "none"}, "notes_on_the_results": {"notes": ["Relaxed Na₃Li(SO₄)₂·6H₂O: space group R3c, 64 atoms in the primitive cell, 9.71 Å³ per atom, 2.01 g/cm³", "Neighbours: Na has 6 O at 2.36 to 2.63 Å [NaO₆ octahedron, uneven bonds, angles 78 to 104°]. Li has 4 O (1 at 1.92 and 3 at 1.96 Å) [LiO₄ tetrahedron]. H1, H2 and H4 have 1 O at 0.98 to 0.99 Å, and face 1 O at 1.76 to 1.89 Å (O–H···O 163 to 174°). H3 has 1 O at 0.99 Å, and faces 1 O at 1.72 Å (O–H···O 170°). S1 and S2 have 4 O at 1.47 to 1.51 Å. O1 has 1 S at 1.47 Å and 1 Li at 1.92 Å. O2 has 1 S at 1.49 Å and 3 Na at 2.63 Å. O3 and O6 have 1 S at 1.51 Å and 1 Na at 2.36 to 2.51 Å. O4 has 2 H at 0.98 and 0.99 Å (104° apart) and 2 Na at 2.38 and 2.39 Å (Na–O–Na 100°). O5 has 2 H at 0.98 and 0.99 Å (105° apart), 1 Li at 1.96 Å and 1 Na at 2.44 Å. The shortest Na–Na distance is 3.66 Å and Na–Li 3.79 Å.", "Formation energy: −1.368 eV per atom, from bcc Na (space group Im-3m), bcc Li (space group Im-3m), H₂ molecules, orthorhombic S₈ (space group Fddd) and O₂ molecules.", "Magnetism: no moments survive from a start with parallel spins.", "Band gap (revPBE+D3): 5.51 eV, direct, at Γ."]}, "run_times": {"this_calculation": ["The learned potential PET-MAD, first guess at the structure, which DFT may not use (64 atoms): 16 s on 4 vCPUs (Intel Xeon).", "revPBE+D3 single point, 2 runs (64 atoms): 22 s (25 k-points, spin-polarised) and 27 s (108 k-points) on 16 vCPUs (Intel Xeon).", "revPBE+D3 relaxation (64 atoms, 25 k-points, 7 steps): 13 s on 16 vCPUs (AMD EPYC).", "revPBE+D3 single point with band energies (64 atoms, 25 k-points, bands at 26 k-points): 34 s on 16 vCPUs (Intel Xeon).", "revPBE+D3 single point with band energies (64 atoms, 25 k-points, bands at 4 k-points): 18 s on 4 vCPUs (AMD EPYC).", "s-dftd3, D3 dispersion energies at several volumes (64 atoms): 1 s on 4 vCPUs (Intel Xeon).", "Together these used 28 vCPU-minutes."]}}